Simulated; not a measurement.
{"formula": "Ba2Y(CO3)2F3", "space_group": "Pbcn", "property": "band gap under pressure", "method": {"name": "r²SCAN, from cells of slightly less and more volume with the shape and atoms relaxed, at 0 K", "program": "dft", "known_error": "In our tests of r²SCAN on nine mostly stiff crystals without moments, the gap's dE/d ln V was on average 1.0 eV from the measured one and its dE/dP 7 meV per GPa, though a soft crystal's error per GPa can be many times that."}, "notes": ["The remaining notes are on the crystal's structure and ground state.", "The gap in r²SCAN is typically 20 to 30% too narrow, by our tests."], "values": {"gap_slope_with_pressure_meV_per_GPa": 17.2, "gap_slope_with_log_volume_eV": -1.27, "least_direct_gap_slope_with_log_volume_eV": -1.18, "hydrostatic_bulk_modulus_GPa": 74.0}, "structure": {"cell": {"a": 9.467, "b": 6.96, "c": 11.805}, "sites": [["Ba", "8d", 0.1203, 0.2382, 0.0711], ["Y", "4c", 0, 0.7726, 0.25], ["C", "8d", 0.1943, 0.4795, 0.3204], ["O", "8d", 0.0894, 0.4797, 0.8862], ["O", "8d", 0.1876, 0.4562, 0.7176], ["O", "8d", 0.202, 0.1197, 0.8552], ["F", "4c", 0, 0.1003, 0.25], ["F", "8d", 0.0941, 0.1504, 0.578]], "relaxed_in": "r²SCAN", "starting_structure": "a measured one from the Crystallography Open Database"}, "ground_state": {"method": "r²SCAN", "program": "dft", "energy_above_hull_meV_per_atom": 0, "band_gap_eV": 6.08, "magnetic_order": "none"}, "notes_on_the_results": {"notes": ["With 2% less and more volume (steps of 0.02 in ln V), and the shape and atoms relaxed, the pressure changes by +1.56 and −1.40 GPa, which is a bulk modulus of 74.0 GPa. Each 1% of volume changes a by 0.30%, b by 0.52% and c by 0.19%.", "The r²SCAN gap changes by +25 meV when squeezed and by −26 meV when stretched, so dE/d ln V is −1.27 eV and dE/dP is 17.2 meV per GPa.", "The least direct gap changes by +24 meV when squeezed and by −24 meV when stretched, so its dE/d ln V is −1.18 eV and its dE/dP is 15.9 meV per GPa."]}, "run_times": {"this_property": ["r²SCAN relaxation in a fixed cell, 6 runs (56 atoms, 48 k-points): from 27 s (3 steps) to 49 s (5 steps) on 16 vCPUs (AMD EPYC), summing to 4.1 min.", "r²SCAN single point with band energies, 3 runs (56 atoms, 12 k-points): from 20 s (bands at 23 k-points) to 41 s (bands at 72 k-points) on 16 vCPUs (AMD EPYC), summing to 86 s.", "Together these used 89 vCPU-minutes."]}}